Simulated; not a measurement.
{"formula": "Zn3BeSe4", "space_group": "P-43m", "property": "electronic permittivity and Born charges", "method": {"name": "HSE06 perturbation theory, with the ions held, on the structure from r²SCAN", "program": "dft", "known_error": "In our tests of HSE06 on 19 crystals without moments, the electronic permittivity was typically 2% from the measured one, and at worst 35% too low."}, "notes": ["The indices and the reflectance, at normal incidence, hold well below the gap and above the vibrations, and the polarisability is by Clausius and Mossotti's relation.", "Tensors have x along a and y in the plane of a and b, and a Born tensor is that of the atom at its site's listed position, with a row for each direction of the field.", "The structure's stability wasn't tested in HSE06.", "The remaining notes are on the crystal's structure and ground state.", "The gap in r²SCAN is typically 20 to 30% too narrow, by our tests."], "structure": {"cell": {"a": 5.54}, "sites": [["Zn", "3c", 0, 0.5, 0.5], ["Be", "1a", 0, 0, 0], ["Se", "4e", 0.2367, 0.2367, 0.2367]], "relaxed_in": "r²SCAN", "starting_structure": "a calculated one, made by putting other elements into a structure from the Materials Project or the Crystallography Open Database and relaxing it with the learned potential PET-OMat"}, "values": {"electronic_permittivity": 5.92, "refractive_index": 2.43, "principal_refractive_indices": [2.434, 2.434, 2.434], "birefringence": 0.0, "reflectance_below_the_gap": 0.174, "electronic_polarisability_Å3_per_formula_unit": 25.2, "electronic_permittivity_tensor": [[5.92, 0, 0], [0, 5.92, 0], [0, 0, 5.92]], "born_charges_e": [{"site": "Zn", "mean": 2.03, "tensor": [[1.84, 0, 0], [0, 2.13, 0], [0, 0, 2.13]]}, {"site": "Be", "mean": 1.74}, {"site": "Se", "mean": -1.96, "tensor": [[-1.96, -0.06, -0.06], [-0.06, -1.96, -0.06], [-0.06, -0.06, -1.96]]}]}, "ground_state": {"method": "r²SCAN", "program": "dft", "energy_above_hull_meV_per_atom": 17, "magnetic_order": "none"}, "run_times": {"this_property": ["HSE06 single point (8 atoms, 32 k-points): 11 s on 16 vCPUs (AMD EPYC).", "HSE06 DFPT permittivity and Born charges with their ground state (8 atoms, 32 k-points, further k-points of its own for the field's response): 63 s on 16 vCPUs (AMD EPYC).", "Together these used 20 vCPU-minutes."]}}